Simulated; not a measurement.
{"formula": "CsFeAlH6", "space_group": "P312", "property": "electric field gradients and quadrupole couplings", "method": {"name": "r²SCAN", "program": "dft", "known_error": "In our tests on 74 crystals, 83 quadrupole couplings of various elements lay typically 10% from the measured ones, and within 25% four times in five, though small ones can be far off."}, "notes": ["The gradients are for atoms at rest. Vzz is the tensor's principal value of largest size. A coupling is the size of eQVzz/h, for the isotope's tabulated quadrupole moment Q (Stone, IAEA, INDC(NDS)-0833, 2021).", "Our tests had no ²H.", "The remaining notes are on the crystal's structure and ground state.", "The gap in r²SCAN is typically 20 to 30% too narrow, by our tests."], "caution": "Some of these results are doubtful; see the notes after them.", "structure": {"cell": {"a": 4.31, "c": 6.563}, "sites": [["Cs", "1a", 0, 0, 0], ["Fe", "1d", "1/3", "2/3", 0.5], ["Al", "1f", "2/3", "1/3", 0.5], ["H", "6l", 0.0392, 0.3809, 0.3516]], "relaxed_in": "r²SCAN", "starting_structure": "a calculated one from the Alexandria database"}, "values": {"sites": {"Cs": {"Vzz_1e21_V_per_m2": -20.9, "asymmetry": 0.0, "isotope": "133Cs", "quadrupole_coupling_size_MHz": 1.73, "highest_NQR_line_MHz": 0.371}, "Fe": {"Vzz_1e21_V_per_m2": 3.21, "asymmetry": 0.0}, "Al": {"Vzz_1e21_V_per_m2": 3.75, "asymmetry": 0.0, "Vzz_axis": "along c", "isotope": "27Al", "quadrupole_coupling_size_MHz": 13.3, "highest_NQR_line_MHz": 3.99}, "H": {"Vzz_1e21_V_per_m2": 0.88, "asymmetry": 0.89, "isotope": "2H", "quadrupole_coupling_size_MHz": 0.061, "highest_NQR_line_MHz": 0.059}}}, "ground_state": {"method": "r²SCAN", "program": "dft", "energy_above_hull_meV_per_atom": 0, "magnetic_order": "none"}, "notes_on_the_results": {"notes": ["By Löwdin's projections, Al's p orbital along the axis of Vzz holds 0.52 electrons, and the two across it 0.65 each on average. These counts move charge from anions to cations, so they compare only between sites with like neighbours, and to about 0.03 electron. In our tests an imbalance of under 0.2 electron followed the gradient poorly.", "Where the asymmetry is near 1, Vzz's sign and axis say little."]}, "run_times": {"this_property": ["r²SCAN single point with electric field gradients (9 atoms, 384 k-points): 5 s on 4 vCPUs (AMD EPYC).", "r²SCAN single point (9 atoms, 384 k-points): 5 s on 4 vCPUs (AMD EPYC).", "Together these used 40 vCPU-seconds."]}}